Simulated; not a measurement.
{"formula": "KCoAu3(CN)6", "space_group": "P312", "property": "magnetic ordering temperature, exchange couplings and magnons", "method": {"name": "r²SCAN fit to collinear orders' energies, with a classical Monte Carlo", "program": "The DFT code and UppASD 6.0.2", "known_error": "On insulators in our tests, it came within a quarter of the measured ordering temperature for 8 of 17, and was mostly too high."}, "notes": ["These values belong to the calculated collinear order, which may well not be the real one, and another order would have others.", "The couplings are from the energies of collinear orders, with the relaxed crystal held. 6 runs were made, in cells of up to 34 atoms. The k-meshes have 18 to 32 points.", "The Curie–Weiss temperature is much rougher than an ordering temperature, and can have the wrong sign where couplings compete.", "With the same couplings, quantum spins S would have mean-field and Curie–Weiss temperatures (S + 1)/S times as large as these classical ones.", "The values leave out spin–orbit coupling.", "The remaining notes are on the crystal's structure and ground state.", "r²SCAN can choose the wrong magnetic order, or give one to a crystal that really has none.", "r²SCAN puts the magnetic metals Cr, Fe and Co too low in energy beside many of their compounds, so this crystal's energy above the hull may be too high."], "caution": "Some of these results are doubtful; see the notes after them.", "values": {"curie_temperature_K": null}, "structure": {"cell": {"a": 6.822, "c": 7.734}, "sites": [["K", "1a", 0, 0, 0], ["Co", "1c", "1/3", "2/3", 0], ["Au", "3k", 0.8288, 0.1712, 0.5], ["C", "6l", 0.3401, 0.0128, 0.7147], ["N", "6l", 0.0855, 0.4203, 0.8388]], "relaxed_in": "r²SCAN", "starting_structure": "a measured one from the Crystallography Open Database"}, "ground_state": {"method": "r²SCAN", "program": "dft", "energy_above_hull_meV_per_atom": 235, "magnetic_order": "ferromagnetic", "kind_of_order_is_decided_in_this_method": false}, "notes_on_the_results": {"notes": ["The fit is too poor for any of the figures below to be given as a value. Such a misfit comes from couplings of more than two spins, from orbitals that are filled differently in different orders, or from longer couplings than could be fitted.", "They are fitted to E = −Σ J e·e over pairs of unit vectors, so a positive J favours parallel spins. There are 2 couplings, out to 7.7 Å, which take in those of longer bonds. Of the couplings, 1 is too small to tell from none, and taken as none. The fit misses the energies by 0.11 meV per spin, where those energies span 0.19 meV per spin. The spins are Co 3.0 μB, by the orders' net moments.", "The chief couplings in meV, each with the first atom's number of such neighbours: Co–Co +0.03 (2 at 7.73 Å).", "All of one atom's couplings add up to: Co +0.06 meV.", "In the model this order is stable against every small turn, so no spiral, canting or other order lies lower.", "In a classical Monte Carlo (UppASD) it orders at 0.01 K, against 0.21 K in mean field. Its couplings of over a twentieth of the strongest join the spins only into chains. The Monte Carlo's figure then rests on what little holds the order together, and on the shape of the sample that was simulated, so it isn't given as a value. Whether and where the real crystal orders would also depend on quantum fluctuations and on the anisotropy, which is left out. The Curie–Weiss temperature is +0.21 K for these classical spins.", "Magnons, by UppASD's linear spin-wave theory without anisotropy: their band is 0.07 meV wide, and some spins twist almost freely, at least in one direction, so no stiffness is given for the long waves.", "The remaining notes are on the crystal's structure and ground state.", "The magnetic order is undecided, since the lowest states are too close to rank with confidence.", "Without a U, the gap in r²SCAN of a compound with moments on an open d shell can be several times too narrow."]}, "run_times": {"this_property": ["r²SCAN single point, 6 runs (34 atoms, spin-polarised): from 16 s to 28 s (both of those: 18 k-points) on 16 vCPUs (AMD EPYC), summing to 2.1 min.", "UppASD, classical Heisenberg Monte Carlo temperature scan with the model's ground state and spin waves (1 spin and 1 coupling per cell, supercells of some thousands of spins): 23 s on 16 vCPUs (AMD EPYC).", "Together these used 40 vCPU-minutes."]}}